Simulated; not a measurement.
{"formula": "Tl2HoInI6", "space_group": "R3", "property": "band gap", "method": {"name": "HSE06, without phonons or spin–orbit coupling, but for the values that name the coupling", "program": "our DFT code", "known_error": "In our tests on six semiconductors with 4f electrons in the core, HSE06's gap was narrower than the measured one, mostly an edge of absorption, by 0.35 eV on average and by up to 0.6."}, "notes": ["Real 4f levels can lie within the gap, and absorb light below it.", "In our tests on five halides of Tl or Pb, HSE06's gap with the coupling was 0.4 to 1.0 eV narrower than the measured one.", "Coordinates of k are in the reciprocal axes of the conventional cell.", "The remaining notes are on the crystal's structure and ground state.", "Ho is calculated as trivalent, with its 4f electrons held in the core, so their moment and levels are left out. Its PAW file is pslibrary's, regenerated with an added f projector that was set by agreement with VASP.", "The ground state's values with spin–orbit coupling are our DFT code's without it, plus the changes that VASP finds in r²SCAN, since our DFT code can't add it with our PAW files that hold 4f electrons in the core."], "caution": "The crystal's structure or ground state is in some doubt; see the notes after the results.", "values": {"band_gap_eV": 3.13, "gap_type": "indirect", "valence_top_at": "zone-boundary point k = (0, 0, 1.5)", "conduction_bottom_at": "zone-boundary point k = (0.5, 0, 0.5)", "least_direct_gap_eV": 3.25, "least_direct_gap_at": "zone-boundary point k = (0, 0, 1.5)", "band_gap_with_spin_orbit_eV": 3.0, "least_direct_gap_with_spin_orbit_eV": 3.06}, "structure": {"cell": {"a": 8.577, "c": 20.753}, "sites": [["Tl", "3a", 0, 0, 0], ["Tl", "3a", 0, 0, 0.4787], ["Ho", "3a", 0, 0, 0.6907], ["In", "3a", 0, 0, 0.2011], ["I", "9b", 0.0221, 0.4029, 0.4376], ["I", "9b", 0.0602, 0.6818, 0.2697]], "relaxed_in": "r²SCAN+rVV10", "starting_structure": "a calculated one from the Alexandria database"}, "ground_state": {"method": "r²SCAN+rVV10", "program": "our DFT code", "energy_above_hull_meV_per_atom": 49, "band_gap_eV": 2.67, "band_gap_with_spin_orbit_eV": 2.54, "magnetic_order_without_4f_moments": "none"}, "notes_on_the_results": {"notes": ["The gap with spin–orbit coupling is HSE06's, less the 0.13 eV that the coupling takes from the gap in VASP's r²SCAN on this structure. That is only an estimate, and may be too wide, since VASP's band edges weren't searched for. The least direct gap with it is estimated in the same way. The coupling can't be added in our DFT code, since our PAW files with 4f electrons in the core are only scalar-relativistic.", "The remaining notes are on the crystal's structure and ground state.", "The ground state's band edges weren't searched for again with spin–orbit coupling, so its gap with that may be too wide."]}, "run_times": {"this_property": ["Our DFT code, HSE06 single point with band energies (10 atoms, 3×3×3 k-mesh, bands at 4 k-points): 2.8 min on 16 vCPUs (Intel Xeon)."]}}